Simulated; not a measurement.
{"formula": "AgInP2Se6", "space_group": "P-31c", "property": "point defect", "of": {"defect": "interstitial H"}, "method": {"name": "HSE06 supercell at one k-point, with the atoms held where r²SCAN+rVV10 left them after a search in PBEsol, and corrected for its size", "program": "VASP 6.6.1, with our DFT code for the band gap and the permittivities, and pydefect 0.10.1 for the correction", "known_error": "Hydrogen's levels were 0.09 eV from measured ones on average in eight semiconductors."}, "notes": ["Charges from +3 to −1 were calculated, in a supercell of 60 atoms whose images lie 11.2 Å apart. There, at one mean-value k-point, away from Γ, VASP relaxed 17 defect structures with PBEsol, and then, with r²SCAN+rVV10, the best at each charge that the defect held. A relaxation stops, often at its first step in the second functional, once it is predicted to gain under 4 meV more in the first or 8 meV in the second, and that gain is counted. One that runs out of steps may have up to 50 meV left. The size correction (after Kumagai and Oba) uses a static permittivity of 6.7 to 16.1 by axis.", "Only its likeliest places were calculated, so a lower one may have been missed. Only the nearest neighbours are listed, so longer bonds may be left out.", "The remaining notes are on the crystal's structure and ground state.", "r²SCAN+rVV10 puts Cu's and Ag's filled d levels too high, so such a compound's gap is typically 0.6 to 1.1 eV too narrow, and can close."], "caution": "Some of these results are doubtful; see the notes after them.", "structure": {"cell": {"a": 6.492, "c": 13.416}, "sites": [["Ag", "2c", "1/3", "2/3", 0.25], ["In", "2a", 0, 0, 0.25], ["P", "4f", "1/3", "2/3", 0.6656], ["Se", "12i", 0.0159, 0.3373, 0.6183]], "relaxed_in": "r²SCAN+rVV10", "starting_structure": "a measured one from the Crystallography Open Database"}, "values": {"host_band_gap_eV": 1.45, "stable_charges": [1, -1], "transition_levels": [{"charges": "+1/-1", "above_valence_band_eV": 1.02, "below_conduction_band_eV": 0.43}]}, "ground_state": {"method": "r²SCAN+rVV10", "program": "our DFT code", "energy_above_hull_meV_per_atom": 0, "magnetic_order": "none"}, "notes_on_the_results": {"notes": ["VASP then ran HSE06 on four of the defect's structures and on the perfect cell, with the atoms held. Those are the states that were stable in r²SCAN or might become so, and the hybrid hasn't tested any other charge. The valence-band top is the perfect cell's highest level, moved by r²SCAN's step from its k-point to the true top, and the gap of 1.4 eV is HSE06's by our DFT code.", "As the Fermi level rises through the gap, the defect's charge goes from +1 to −1. (+1/−1) lies 1.02 eV above the valence-band top and 0.43 eV below the conduction-band bottom. It takes more than one electron at once (negative U), and there the charge 0 lies 0.40 eV higher.", "Counting from the valence-band top, the study from r²SCAN+rVV10's energies, in the same gap, has (+1/−1) at 0.91 eV.", "At a charge of +1, it has 1 Se at 1.51 Å. At a charge of −1, it has 1 P at 1.40 Å.", "At a charge of −1 at least one starting structure didn't settle, or rearranged the whole cell, and is left out."]}, "run_times": {"this_property": ["Our DFT code, r²SCAN single point, 2 runs (20 atoms): 15 s (32 k-points) and 25 s (108 k-points) on 4 vCPUs (AMD EPYC).", "Our DFT code, r²SCAN single point with band energies, 5 runs (20 atoms, 75 k-points): from 8 s (bands at 15 k-points) to 16 s (bands at 55 k-points) on 16 vCPUs (AMD EPYC), summing to 51 s.", "Our DFT code, HSE06 single point with band energies (20 atoms, 48 k-points, bands at 2 k-points): 2.8 min on 32 vCPUs (AMD EPYC).", "Our DFT code, HSE06 single point (20 atoms, 48 k-points): 3.5 min on 16 vCPUs (AMD EPYC).", "Our DFT code, r²SCAN single point with band energies (20 atoms, 48 k-points, bands at 4 k-points): 24 s on 4 vCPUs (AMD EPYC).", "Our DFT code, r²SCAN DFPT Γ-point phonons, permittivity and Born charges with their ground state (20 atoms, 75 k-points, further k-points of its own for the field's response): 3.4 min on 16 vCPUs (AMD EPYC).", "pydefect, finite-size charge corrections, 28 runs: 2 to 6 s each on 4 vCPUs (AMD EPYC), summing to 76 s.", "Its runs, timed or not, include those on the perfect crystal, and the semilocal search for the defect's structures."]}}